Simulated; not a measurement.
{"material": "amorphous SiO₂/largely crystalline HfO₂ with an oxide layer of 75% Gd and 25% Ba", "family": "dipole layers between amorphous silica and largely crystalline hafnia", "design": {"dopant": "Ba", "codopant": "Gd", "share": 75}, "added_cations_1e14_per_cm2": {"Ba": 1.81, "Gd": 5.44}, "method": "Learned potentials made this structure. NEP89 quenched the two films, and PET-MAD relaxed them, and then, with every mass set to 25 u, melted the middle of the stack at 5000 K, held it at 3200 K for 4.5 ps, cooled it to 1400 K in 9 ps and then to 100 K, and relaxed it. r²SCAN in VASP at 420 eV (PAW, Γ point, dipole correction) then relaxed it for up to 12 steps, towards 0.12 eV/Å. Atoms tagged 0 stayed where the potentials put them, and those tagged 2 moved as one body. A threshold shift is the vacuum step of a blank, which is the same stack with a layer of HfO₂, less this stack's. The learned potential is poor for open 4f shells, so it melted Y in place of Gd, and only the DFT relaxation tells the two apart. There Gd is trivalent, with its 4f electrons held in the core, so their levels are left out of the gap. Our DFT code has no PAW file of Eu, Gd or Yb with 4f in the core, so VASP calculated these cells. The undoped ones are our DFT code's.", "check_against_measurements": "This method missed its check: for six elements, differences between mean shifts were 0.32 V off, where 0.25 was allowed and predicting no change gives 0.44. That supports a large change's direction, and not its size. The other quantities are unchecked. No measured shift was compared for Ba. Measured with Gd alone, in other stacks: about −0.35 V from a cap of unknown dose, though +0.11 V without the gate's silicon overlayer (Caraveo-Frescas et al., Applied Physics Letters, 2012).", "limits": "There is no silicon channel, gate metal or fixed charge, and the layer was put at the interface by hand. The potentials have no explicit long-range electrostatics. PET-MAD's energies favour large dipoles more than r²SCAN's do, so it probably exaggerates differences between layers. The slab's free faces can set its gap. The melt's height is fixed by an assumed volume for each oxide, which the added thickness mostly repeats.", "note": "This is one small glass. Its step scatters from glass to glass by 0.6 to 1.2 V, depending on the layer, so only the mean of many is a prediction. A state's shares are of its weight inside VASP's PAW spheres, and another division would give other shares.", "zero_of_the_shifts": "The blank only adds HfO₂ to HfO₂, which should shift nothing, yet its vacuum step lies 0.26 ± 0.05 V from that of the stack with no layer, for an unknown cause. So the zero of these shifts is unsure by about that much, and those from the blank were mostly more negative than the measured ones.", "threshold_shift_of_all_cells_V": {"mean": -0.857, "standard_error": 0.074, "cells": 128, "mean_from_the_stack_with_no_layer": -0.592}, "r2SCAN": {"vacuum_step_hafnia_less_silica_eV": -0.377, "slab_gap_eV": 4.019, "highest_filled_state_shares": {"O": 0.92, "Si": 0.0, "Hf": 0.08, "Gd": 0.0, "Ba": 0.0}, "lowest_empty_state_shares": {"O": 0.3, "Si": 0.04, "Hf": 0.19, "Gd": 0.44, "Ba": 0.03}, "threshold_shift_V": -1.241, "largest_force_left_eV_per_angstrom": 0.129, "dopants": {"Ba": {"effective_coordination_number": 5.58, "oxygen_bond_angstrom": 2.745, "share_of_its_oxygens_on_Si": 0.67, "share_of_its_oxygens_on_Hf": 0.42}, "Gd": {"effective_coordination_number": 5.0, "oxygen_bond_angstrom": 2.26, "share_of_its_oxygens_on_Si": 0.25, "share_of_its_oxygens_on_Hf": 0.79}}, "Si_O_Si_bridges": 44, "oxygens_on_one_Si": 8, "O_O_bonds": 0}, "structure_from_the_learned_potentials": {"cell_angstrom": [10.5, 10.5, 29.0], "elements": "O O O O Si O Si O O O O O Si O O Si Si Si O Si Si O O O Si O Si O O Si O O O Si O O O O O Si Si O O Si O O O O O Si Si O O O O O O Si Si O Si O O O Si Si O O Si O O Si O O Hf Hf O O O O O O O O O Hf Hf O Hf O Hf Hf Hf Hf O O Hf O Hf O O O O O O O O Hf Hf O Hf Hf Hf O O O Hf O O O O O O Hf O Hf O O O O O O Hf Hf O O O Hf O O O O Hf Hf O O O O O O Gd Ba Gd Ba O Gd O O Gd Gd Gd O O", "tags": "1011000011011110101110010000111011011111000100010111010000001110010100101121121211222112121112222122121112122222112222212112111112122121111222121111111111111111111", "positions_angstrom": [[3.265, 8.28, 10.186], [8.443, 6.073, 7.638], [5.995, 4.24, 11.735], [5.637, 0.32, 11.752], [9.724, 2.888, 8.12], [2.887, 0.908, 7.824], [4.263, 3.494, 6.792], [10.034, 6.24, 5.628], [0.858, 9.36, 9.838], [2.155, 10.225, 11.873], [4.219, 4.968, 6.125], [1.196, 7.676, 11.728], [3.707, 1.715, 8.958], [7.823, 5.886, 12.779], [1.954, 4.096, 14.192], [7.697, 0.242, 5.649], [2.597, 1.332, 11.913], [8.454, 5.959, 6.005], [7.008, 1.957, 10.219], [1.821, 3.95, 12.628], [4.602, 5.111, 11.798], [3.634, 6.554, 7.987], [2.22, 6.694, 5.822], [8.688, 1.021, 11.969], [1.938, 1.7, 6.738], [7.77, 4.581, 5.415], [6.352, 8.117, 5.909], [4.83, 7.526, 5.765], [7.726, 5.396, 10.054], [6.098, 0.622, 10.262], [8.523, 3.528, 11.637], [3.028, 2.708, 6.036], [8.919, 8.782, 8.794], [9.03, 5.618, 9.095], [8.655, 2.882, 6.932], [9.426, 2.0, 9.463], [2.017, 5.989, 9.9], [3.27, 4.195, 11.873], [3.078, 1.727, 10.436], [8.519, 2.104, 10.81], [7.491, 9.409, 8.292], [9.236, 10.458, 5.206], [0.541, 7.594, 7.723], [1.939, 8.898, 10.938], [6.641, 9.567, 5.177], [3.904, 3.24, 8.384], [10.012, 4.357, 8.754], [6.839, 9.755, 9.73], [6.643, 8.289, 7.492], [3.407, 6.725, 9.569], [7.545, 4.833, 11.595], [2.432, 10.493, 14.886], [7.672, 0.173, 7.283], [0.746, 5.011, 11.971], [0.144, 10.117, 7.49], [0.609, 8.67, 5.322], [5.844, 3.1, 6.621], [0.024, 8.908, 8.571], [0.727, 7.261, 6.123], [7.322, 1.73, 5.097], [0.825, 6.26, 10.958], [1.36, 2.37, 12.239], [4.598, 6.04, 10.427], [1.306, 0.767, 5.565], [0.179, 10.134, 5.86], [3.609, 1.107, 14.757], [0.671, 2.4, 7.538], [9.984, 6.534, 10.076], [3.73, 6.478, 6.389], [7.495, 7.1, 5.363], [5.046, 0.86, 9.071], [7.357, 3.101, 6.004], [2.437, 3.322, 18.372], [10.214, 3.855, 18.009], [7.449, 7.057, 23.475], [0.899, 3.689, 19.673], [10.194, 5.347, 20.233], [8.597, 1.808, 23.903], [4.921, 5.259, 20.201], [8.923, 3.559, 22.09], [0.208, 1.614, 16.128], [7.442, 5.158, 19.812], [3.347, 5.304, 23.9], [0.949, 3.555, 21.897], [0.91, 8.807, 23.855], [1.039, 10.418, 19.832], [3.683, 5.126, 18.435], [8.598, 8.806, 23.903], [0.942, 7.135, 19.841], [6.198, 3.56, 21.89], [1.119, 7.166, 16.097], [1.419, 10.4, 16.662], [8.842, 5.489, 18.421], [7.449, 3.558, 23.476], [3.353, 8.811, 23.899], [6.156, 8.809, 23.844], [4.789, 8.81, 22.37], [7.812, 7.415, 18.795], [10.04, 8.808, 22.381], [3.352, 1.808, 23.899], [7.961, 2.372, 15.116], [3.668, 3.558, 22.082], [7.616, 2.591, 18.488], [2.176, 5.519, 19.701], [2.283, 8.655, 19.838], [3.673, 7.058, 22.09], [0.113, 8.984, 15.933], [4.788, 1.81, 22.369], [7.452, 0.056, 23.476], [0.908, 1.809, 23.858], [10.04, 1.809, 22.382], [2.202, 3.556, 23.48], [6.297, 3.452, 19.694], [10.483, 10.428, 18.168], [8.921, 7.061, 22.085], [6.152, 5.308, 23.847], [2.202, 7.058, 23.48], [6.199, 7.056, 21.888], [0.951, 7.06, 21.896], [10.42, 6.982, 18.061], [3.672, 0.06, 22.083], [7.832, 8.031, 15.952], [2.416, 8.507, 17.113], [2.207, 0.057, 23.481], [2.652, 5.622, 16.701], [6.164, 6.926, 19.775], [5.284, 8.243, 14.827], [4.954, 1.981, 20.117], [5.111, 3.778, 18.031], [0.904, 5.312, 23.848], [10.389, 5.678, 15.559], [8.594, 5.31, 23.899], [4.786, 5.307, 22.372], [3.894, 8.864, 18.501], [6.156, 1.81, 23.843], [5.062, 8.613, 20.174], [5.096, 10.058, 17.443], [8.676, 1.982, 16.873], [10.235, 8.827, 20.252], [8.925, 0.058, 22.09], [0.951, 0.057, 21.9], [6.2, 0.057, 21.89], [6.429, 9.565, 15.727], [10.036, 5.311, 22.375], [7.842, 5.112, 16.816], [2.578, 0.307, 18.425], [4.715, 6.961, 18.16], [5.197, 0.76, 14.947], [4.704, 6.112, 13.035], [7.925, 0.149, 16.896], [4.257, 1.716, 17.999], [6.207, 8.292, 12.308], [3.967, 6.599, 14.991], [10.164, 0.046, 13.731], [3.201, 2.14, 15.972], [8.364, 6.079, 15.052], [2.143, 7.345, 14.501], [7.42, 10.051, 14.021], [9.001, 8.868, 17.677], [1.353, 3.658, 16.211], [6.782, 1.464, 13.438], [0.289, 1.825, 20.191], [3.597, 1.594, 13.167]]}, "structure_after_r2SCAN": {"cell_angstrom": [10.5, 10.5, 29.0], "elements": "O O O O Si O Si O O O O O Si O O Si Si Si O Si Si O O O Si O Si O O Si O O O Si O O O O O Si Si O O Si O O O O O Si Si O O O O O O Si Si O Si O O O Si Si O O Si O O Si O O Hf Hf O O O O O O O O O Hf Hf O Hf O Hf Hf Hf Hf O O Hf O Hf O O O O O O O O Hf Hf O Hf Hf Hf O O O Hf O O O O O O Hf O Hf O O O O O O Hf Hf O O O Hf O O O O Hf Hf O O O O O O Gd Ba Gd Ba O Gd O O Gd Gd Gd O O", "tags": "1011000011011110101110010000111011011111000100010111010000001110010100101121121211222112121112222122121112122222112222212112111112122121111222121111111111111111111", "positions_angstrom": [[3.255, 8.214, 10.205], [8.443, 6.073, 7.638], [5.939, 4.071, 11.601], [5.563, 0.235, 11.7], [9.724, 2.888, 8.12], [2.887, 0.908, 7.824], [4.263, 3.494, 6.792], [10.034, 6.24, 5.628], [0.863, 9.319, 9.837], [2.138, 10.141, 11.863], [4.219, 4.968, 6.125], [1.148, 7.609, 11.714], [3.724, 1.704, 8.944], [7.711, 5.789, 12.64], [1.997, 3.936, 14.08], [7.697, 0.242, 5.649], [2.576, 1.24, 11.868], [8.454, 5.959, 6.005], [7.025, 1.864, 10.217], [1.796, 3.84, 12.528], [4.568, 4.958, 11.743], [3.634, 6.554, 7.987], [2.22, 6.694, 5.822], [8.739, 0.901, 11.907], [1.938, 1.7, 6.738], [7.77, 4.581, 5.415], [6.352, 8.117, 5.909], [4.83, 7.526, 5.765], [7.67, 5.257, 9.961], [6.072, 0.564, 10.237], [8.499, 3.434, 11.61], [3.028, 2.708, 6.036], [8.921, 8.785, 8.783], [8.999, 5.584, 9.088], [8.655, 2.882, 6.932], [9.432, 1.968, 9.432], [1.964, 5.962, 9.859], [3.219, 4.074, 11.725], [3.09, 1.631, 10.406], [8.541, 2.013, 10.787], [7.491, 9.409, 8.292], [9.236, 10.458, 5.206], [0.541, 7.594, 7.723], [1.92, 8.823, 10.943], [6.641, 9.567, 5.177], [3.904, 3.24, 8.384], [10.012, 4.357, 8.754], [6.808, 9.701, 9.715], [6.643, 8.289, 7.492], [3.378, 6.67, 9.567], [7.472, 4.696, 11.496], [2.542, 10.208, 14.785], [7.672, 0.173, 7.283], [0.712, 4.914, 11.906], [0.144, 10.117, 7.49], [0.609, 8.67, 5.322], [5.844, 3.1, 6.621], [0.024, 8.908, 8.571], [0.727, 7.261, 6.123], [7.322, 1.73, 5.097], [0.778, 6.194, 10.938], [1.332, 2.27, 12.143], [4.562, 5.976, 10.429], [1.306, 0.767, 5.565], [0.179, 10.134, 5.86], [3.646, 0.887, 14.649], [0.671, 2.4, 7.538], [9.912, 6.502, 10.1], [3.73, 6.478, 6.389], [7.495, 7.1, 5.363], [5.075, 0.866, 9.011], [7.357, 3.101, 6.004], [2.434, 2.936, 18.225], [10.163, 3.405, 17.816], [7.464, 6.659, 23.244], [0.887, 3.283, 19.476], [10.186, 4.946, 20.013], [8.612, 1.41, 23.671], [4.91, 4.874, 19.996], [8.938, 3.161, 21.858], [0.252, 1.197, 15.931], [7.424, 4.771, 19.63], [3.361, 4.906, 23.669], [0.964, 3.157, 21.666], [0.925, 8.409, 23.624], [1.099, 10.019, 19.63], [3.656, 4.717, 18.278], [8.613, 8.408, 23.672], [0.955, 6.728, 19.635], [6.212, 3.162, 21.659], [1.084, 6.758, 15.906], [1.452, 9.964, 16.477], [8.827, 5.119, 18.268], [7.464, 3.16, 23.245], [3.367, 8.413, 23.668], [6.171, 8.411, 23.613], [4.803, 8.412, 22.138], [7.816, 7.005, 18.646], [10.055, 8.41, 22.149], [3.366, 1.41, 23.668], [8.074, 2.121, 15.051], [3.683, 3.16, 21.851], [7.627, 2.201, 18.357], [2.164, 5.115, 19.544], [2.29, 8.225, 19.573], [3.688, 6.66, 21.858], [0.124, 8.597, 15.783], [4.803, 1.412, 22.138], [7.467, -0.342, 23.245], [0.922, 1.411, 23.626], [10.055, 1.411, 22.15], [2.217, 3.158, 23.248], [6.293, 3.081, 19.504], [10.554, 10.096, 17.984], [8.936, 6.663, 21.853], [6.167, 4.91, 23.616], [2.217, 6.66, 23.249], [6.214, 6.658, 21.657], [0.966, 6.662, 21.665], [10.424, 6.584, 17.872], [3.687, -0.338, 21.852], [7.803, 7.759, 15.834], [2.493, 8.1, 16.844], [2.222, -0.341, 23.25], [2.547, 5.284, 16.624], [6.15, 6.519, 19.566], [5.279, 8.08, 14.666], [4.959, 1.6, 19.917], [5.121, 3.42, 17.847], [0.919, 4.914, 23.617], [10.308, 5.352, 15.36], [8.609, 4.912, 23.668], [4.8, 4.909, 22.14], [3.914, 8.458, 18.282], [6.171, 1.412, 23.612], [5.06, 8.205, 19.949], [5.169, 9.649, 17.282], [8.781, 1.663, 16.784], [10.268, 8.443, 20.019], [8.94, -0.34, 21.859], [0.965, -0.341, 21.669], [6.214, -0.341, 21.659], [6.48, 9.314, 15.602], [10.051, 4.913, 22.144], [7.792, 4.782, 16.69], [2.642, -0.123, 18.213], [4.704, 6.551, 17.926], [5.233, 0.571, 14.897], [4.715, 5.851, 13.051], [7.986, -0.151, 16.744], [4.344, 1.309, 17.778], [6.046, 8.138, 12.217], [4.012, 6.393, 15.04], [10.083, -0.26, 13.662], [3.222, 1.937, 15.818], [8.26, 5.794, 14.907], [2.15, 6.952, 14.337], [7.418, 9.833, 13.878], [9.016, 8.533, 17.602], [1.343, 3.291, 16.039], [6.82, 1.316, 13.374], [0.311, 1.419, 19.98], [3.592, 1.467, 13.107]]}, "run_times": ["melt and quench of 2 cells with the learned potential PET-MAD, 64 runs (163 atoms): 2,073 to 5,103 s each on 4 vCPUs (AMD EPYC, Intel Xeon).", "r²SCAN relaxation in VASP, 128 runs (163 atoms): 1,079 to 4,768 s each on 16 vCPUs (AMD EPYC, Intel Xeon).", "HSE06 single point in VASP, 4 runs (163 atoms): 1,829 to 2,457 s each on 16 vCPUs (AMD EPYC, Intel Xeon)."]}